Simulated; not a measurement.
{"formula": "Au8Al", "space_group": "I4/mmm", "property": "orbital make-up of the electronic states", "method": {"name": "r²SCAN, with Löwdin's projections of the states", "program": "our DFT code", "known_error": "In our tests on 61 crystals, our DFT code and VASP agreed within 0.05 eV on a centre and 1 point on a share nine times in ten, but another choice of orbitals often changes a share by 10 to 60% of itself, and typically moves a centre by 0.1 eV, or by 0.3 for an early metal's d and 0.7 for a metal's p."}, "notes": ["Our DFT code projects the states on free atoms' orbitals, made orthogonal by Löwdin's method, and our own script averages over energy, so counts and shares are approximate.", "A shell's centre is the mean energy of the middle 80% of its filled states, over all its element's atoms, and its marks are the means around their 10% and 90% points. Its count includes its share of the bonds, so a formally empty shell has one too.", "Energies are from the Fermi level, and states are counted down to −12 eV, or −17 for Al 3p. A shell may have gaps between its marks, so its centre is a mean and needn't be a level. Weight in a distant band can pull a mark far out, and the centre too.", "Densities of states are of both spins, and are converged to about 5%, except beside narrow peaks and in dips. Those at the Fermi level are averaged over about 0.1 eV, so beside a steep edge they take in its tail.", "These states are calculated without spin–orbit coupling, which would split Au 5d."], "caution": "Some of these results are doubtful; see the notes after them.", "structure": {"cell": {"a": 8.749, "c": 4.047}, "sites": [["Au", "8h", 0.3389, 0.3389, 0], ["Au", "8i", 0.3288, 0, 0], ["Al", "2a", 0, 0, 0]], "relaxed_in": "r²SCAN", "starting_structure": "a calculated one from the Alexandria database"}, "values": {"filled_shells": {"Au 5d": {"electrons_per_atom": 9.7, "centre_eV": -4.62, "lower_mark_eV": -6.7, "upper_mark_eV": -2.6}, "Al 3p": {"electrons_per_atom": 2.4, "centre_eV": -4.71, "lower_mark_eV": -7.9, "upper_mark_eV": -0.5}}, "states_at_the_fermi_level_per_eV_per_atom": 0.29, "mean_states_per_eV_per_atom_in_ranges_from_the_fermi_level": {"−1.5 to 0 eV": 0.28, "−0.3 to 0 eV": 0.28, "0 to 0.3 eV": 0.29, "0 to 1.5 eV": 0.28}, "shares_at_the_fermi_level_percent": {"Au 5d": 29, "Al 3p": 18, "the rest": 53}, "states_at_the_fermi_level_per_eV_per_atom_of_its_element": {"Au 5d": 0.094, "Al 3p": 0.46}}, "ground_state": {"method": "r²SCAN", "program": "our DFT code", "energy_above_hull_meV_per_atom": 28, "magnetic_order": "none"}, "notes_on_the_results": {"notes": ["Within 1.5 eV of the Fermi level the density of states, per eV and atom and averaged over about 0.1 eV, is highest (0.33) at −0.50 eV. Within 1.5 eV of the Fermi level it is lowest (0.21) at −1.00 eV.", "The rest of the states lies in shells that aren't named, such as most elements' outer s, or in no orbital, as between the atoms. At the Fermi level it is so large that the named shells are a poor description. Most metals' empty p shells aren't projected on, so their neighbours' counts and shares take in part of that weight.", "The remaining notes are on the crystal's structure and ground state.", "The crystal's relaxation moved far from the starting structure."]}, "run_times": {"this_property": ["Our DFT code, r²SCAN single point with density of states (9 atoms, 10×10×10 k-mesh, 18×18×18 k-mesh for the density of states): 35 s on 16 vCPUs (AMD EPYC)."]}}